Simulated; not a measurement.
{"formula": "V3Sn", "space_group": "Pm-3n", "property": "relaxed structure and ground state", "method": {"name": "OFR2", "program": "VASP 6.6.1", "in_general": "The crystal is relaxed with density functional theory in VASP, a plane-wave PAW code, using OFR2, a meta-GGA functional that takes the density's Laplacian in place of the orbitals' kinetic energy, with spin. DFT starts from a learned potential's guess (PET-MAD or PET-OMat) where that lies near the starting structure, and from the starting structure too where the guess goes far. A few collinear magnetic orders are tried wherever a moment survives, and the relaxation keeps the starting symmetry unless such an order lowers it. All this is at 0 K, for perfectly ordered crystals, without zero-point energy, spin–orbit coupling, a Hubbard U or long-range dispersion forces. VASP gives the energies, forces and stresses, and our own optimiser moves the atoms and the cell, with the stress corrected for the finite cutoff. In our tests 14 of 17 magnets with up to four atoms gave a result, for 4 to 38 core-hours each, and most larger ones hadn't after three hours on 16 CPUs. Its stress missed its energy's slope by enough to move the volumes of elemental H, Mn and Fe by 4 to 5%, and its forces on Zr were noisy by up to 0.08 eV/Å. Two elements that it doesn't take here converged in it to energies that seem too low by over 0.1 eV per atom, and a compound could do the same.", "caveats": ["In our tests this functional took one or more elements, which it isn't run on, to energies that seem too low by over 0.1 eV per atom. A compound could do the same."]}, "values": {"volume_Å3_per_atom": 14.88, "density_g_per_cm3": 7.57, "formation_energy_eV_per_atom": -0.091, "band_gap_eV": 0.0, "magnetic_order": "none"}, "structure": {"cell": {"a": 4.919}, "sites": [["V", "6c", 0.25, 0, 0.5], ["Sn", "2a", 0, 0, 0]], "relaxed_in": "OFR2", "starting_structure": "a measured one from the Crystallography Open Database", "before_relaxation": {"space_group": "Pm-3n", "cell": {"a": 4.97}, "sites": [["V", "6c", 0.25, 0, 0.5], ["Sn", "2a", 0, 0, 0]]}}, "measured": ["Measured at an unlisted temperature: a = 4.970 Å (Kanematsu, Transactions of the Japan Institute of Metals, 1986; COD 1540204). The relaxed volume is 3.0% smaller."], "notes_on_the_results": {"notes": ["Relaxed V₃Sn: space group Pm-3n, 8 atoms in the primitive cell, 14.88 Å³ per atom, 7.57 g/cm³", "Neighbours: V has 10 V (2 at 2.46 and 8 at 3.01 Å) and 4 Sn at 2.75 Å. Sn has 12 V at 2.75 Å [icosahedron].", "Formation energy: −0.091 eV per atom, from bcc V (space group Im-3m) and grey Sn (space group Fd-3m).", "Magnetism: no moments. Weak ones appear on a coarse mesh of k-points, but not on the finest.", "Band gap (OFR2): none, so it is a metal. The density of states at the Fermi level, averaged over about 0.1 eV, is 1.52 per eV per atom."]}, "run_times": {"this_calculation": ["VASP, OFR2 single point, 9 runs (8 atoms): from 2.5 min (256 k-points, light settings) to 13 min (256 k-points, spin-polarised, light settings) on 4 vCPUs, summing to 58 min.", "VASP, OFR2 single point, 3 runs (16 atoms, 128 k-points, spin-polarised, light settings): 15 to 19 min each on 16 vCPUs (AMD EPYC), summing to 49 min.", "The learned potential PET-OMat, finite-difference Hessian to precondition DFT's relaxation, 2 runs (8 atoms): 11 to 13 s each on 4 vCPUs (AMD EPYC).", "VASP, OFR2 relaxation, 2 runs (8 atoms, 256 k-points, spin-polarised, 3 steps): 7.3 to 38 min each on 16 vCPUs.", "VASP, OFR2 single point with band energies (8 atoms, 500 k-points, bands at 72 k-points): 3.8 min on 16 vCPUs (AMD EPYC).", "Together these used 30 vCPU-hours."]}}